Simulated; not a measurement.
{"formula": "Li4RhOsO6", "space_group": "C2", "property": "altermagnetism and spin splitting", "method": {"name": "r²SCAN", "program": "dft", "known_error": "Its classing of a given order agreed with a second analysis for all 137 antiferromagnets in our tests, so it is as sure as the calculated order and structure."}, "notes": ["The values leave out spin–orbit coupling.", "The remaining notes are on the crystal's structure and ground state.", "With spin–orbit coupling a gap in r²SCAN is usually too narrow, so it needn't be nearer the real one than the gap without.", "The magnetic orders were compared without spin–orbit coupling, which is strong on Os, and can change which is lowest.", "r²SCAN can choose the wrong magnetic order, or give one to a crystal that really has none."], "caution": "The crystal's structure or ground state is in some doubt; see the notes after the results.", "values": {"is_altermagnet": false, "largest_spin_moment_within_a_sphere_μB": 1.37}, "structure": {"cell": {"a": 5.108, "b": 8.832, "c": 5.101, "beta": 109.56}, "sites": [["Li", "2a", 0, 0, 0], ["Li", "2a", 0, 0.3203, 0], ["Li", "2a", 0, 0.6681, 0], ["Li", "2b", 0, 0.1622, 0.5], ["Rh", "2b", 0, 0.8292, 0.5], ["Os", "2b", 0, 0.496, 0.5], ["O", "4c", 0.2337, 0.6568, 0.7377], ["O", "4c", 0.2407, 0.4925, 0.2669], ["O", "4c", 0.2431, 0.3385, 0.7355]], "relaxed_in": "r²SCAN", "starting_structure": "a calculated one from the Open Quantum Materials Database"}, "ground_state": {"method": "r²SCAN", "program": "dft", "energy_above_hull_meV_per_atom": 0, "magnetic_order": "antiferromagnetic"}, "notes_on_the_results": {"notes": ["In the calculated order, spins are opposed in 1/4 of the Os–Os pairs at 5.10 Å and in all at 5.89 Å. The real crystal's pattern can be another.", "It isn't an altermagnet, since a translation takes one spin's atoms to the other's, which makes the two spins' bands the same at every k-point. None of the orders that were searched is one.", "The remaining notes are on the crystal's structure and ground state.", "Without a U, the gap in r²SCAN of a compound with moments on an open d shell can be several times too narrow."]}}